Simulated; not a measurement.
{"formula": "Y2HfAl9", "space_group": "P4/mmm", "property": "orbital make-up of the electronic states", "method": {"name": "r²SCAN, with Löwdin's projections of the states", "program": "our DFT code", "known_error": "In our tests on 61 crystals, our DFT code and VASP agreed within 0.05 eV on a centre and 1 point on a share nine times in ten, but another choice of orbitals often changes a share by 10 to 60% of itself, and typically moves a centre by 0.1 eV, or by 0.3 for an early metal's d and 0.7 for a metal's p."}, "notes": ["Our DFT code projects the states on free atoms' orbitals, made orthogonal by Löwdin's method, and our own script averages over energy, so counts and shares are approximate.", "A shell's centre is the mean energy of the middle 80% of its filled states, over all its element's atoms, and its marks are the means around their 10% and 90% points. Its count includes its share of the bonds, so a formally empty shell has one too.", "Energies are from the Fermi level, and states are counted down to −17 eV. A shell may have gaps between its marks, so its centre is a mean and needn't be a level. Weight in a distant band can pull a mark far out, and the centre too.", "Densities of states are of both spins, and are converged to about 5%, except beside narrow peaks and in dips. Those at the Fermi level are averaged over about 0.1 eV, so beside a steep edge they take in its tail.", "The rest of the states lies in shells that aren't named, such as most elements' outer s, or in no orbital, as between the atoms. Most metals' empty p shells aren't projected on, so their neighbours' counts and shares take in part of that weight.", "The d shell of Y is wide enough to take in part of the neighbours' states, so its weight in the filled states and at the Fermi level can be too high.", "These states are calculated without spin–orbit coupling, which would split Hf 5d."], "values": {"filled_shells": {"Y 4d": {"electrons_per_atom": 2.7, "centre_eV": -2.56, "lower_mark_eV": -5.8, "upper_mark_eV": -0.6}, "Hf 5d": {"electrons_per_atom": 3.5, "centre_eV": -2.76, "lower_mark_eV": -5.9, "upper_mark_eV": -0.6}, "Al 3p": {"electrons_per_atom": 2.0, "centre_eV": -3.56, "lower_mark_eV": -7.5, "upper_mark_eV": -1.1}}, "states_at_the_fermi_level_per_eV_per_atom": 0.24, "mean_states_per_eV_per_atom_in_ranges_from_the_fermi_level": {"−1.5 to 0 eV": 0.31, "−0.3 to 0 eV": 0.3, "0 to 0.3 eV": 0.27, "0 to 1.5 eV": 0.44}, "shares_at_the_fermi_level_percent": {"Al 3p": 43, "Y 4d": 22, "Hf 5d": 16, "the rest": 19}, "states_at_the_fermi_level_per_eV_per_atom_of_its_element": {"Y 4d": 0.31, "Hf 5d": 0.46, "Al 3p": 0.14}}, "structure": {"cell": {"a": 4.185, "c": 12.519}, "sites": [["Y", "2g", 0, 0, 0.3288], ["Hf", "1a", 0, 0, 0], ["Al", "1c", 0.5, 0.5, 0], ["Al", "2e", 0, 0.5, 0.5], ["Al", "2h", 0.5, 0.5, 0.3302], ["Al", "4i", 0, 0.5, 0.1587]], "relaxed_in": "r²SCAN", "starting_structure": "a calculated one, made by putting other elements into a structure from the Materials Project or the Crystallography Open Database and relaxing it with the learned potential PET-OMat"}, "ground_state": {"method": "r²SCAN", "program": "our DFT code", "energy_above_hull_meV_per_atom": 28, "magnetic_order": "none"}, "notes_on_the_results": {"notes": ["Within 1.5 eV of the Fermi level the density of states, per eV and atom and averaged over about 0.1 eV, is highest (0.61) at +0.90 eV. Within 1.5 eV of the Fermi level it is lowest (0.24) at +0.05 eV."]}, "run_times": {"this_property": ["Our DFT code, r²SCAN single point with density of states (12 atoms, 243 k-points, 1,536-point k-mesh for the density of states): 15 s on 16 vCPUs (AMD EPYC)."]}}